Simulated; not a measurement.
{"formula": "AsSeI", "space_group": "P2_1/m", "property": "relaxed structure and ground state", "method": {"name": "PBE", "program": "VASP 6.6.1", "in_general": "The crystal is relaxed with density functional theory in VASP, a plane-wave PAW code, using PBE, a GGA functional, with spin. DFT starts from a learned potential's guess (PET-MAD or PET-OMat) where that lies near the starting structure, and from the starting structure too where the guess goes far. A few collinear magnetic orders are tried wherever a moment survives, and the relaxation keeps the starting symmetry unless such an order lowers it. All this is at 0 K, for perfectly ordered crystals, without zero-point energy, spin–orbit coupling, a Hubbard U or long-range dispersion forces. VASP gives the energies, forces and stresses, and our own optimiser moves the atoms and the cell, with the stress corrected for the finite cutoff.", "caveats": ["Spin–orbit coupling, which is left out, may narrow this gap. In our tests on 207 iodides, pooled over methods from PBE and r²SCAN to hybrids and G₀W₀, it took 0.2 eV off the gap in the median, and up to 0.5."]}, "values": {"volume_Å3_per_atom": 34.87, "density_g_per_cm3": 4.46, "formation_energy_eV_per_atom": -0.192, "band_gap_eV": 1.19, "least_direct_gap_eV": 1.44, "magnetic_order": "none"}, "structure": {"cell": {"a": 6.928, "b": 3.965, "c": 7.633, "beta": 93.54}, "sites": [["As", "2e", 0.2183, 0.25, 0.4953], ["Se", "2e", 0.9065, 0.25, 0.3098], ["I", "2e", 0.6141, 0.25, 0.7513]], "relaxed_in": "PBE", "starting_structure": "a measured one from the Crystallography Open Database", "before_relaxation": {"space_group": "P2_1/c", "cell": {"a": 8.839, "b": 4.189, "c": 12.729, "beta": 129.99}, "sites": [["As", "4e", 0.2187, 0.1378, 0.3608], ["Se", "4e", 0.0844, 0.5389, 0.1814], ["I", "4e", 0.3577, 0.0106, 0.0819]]}}, "measured": ["The calculation began from the structure of COD 1530126 (Doklady Akademii Nauk SSSR 251, 1396, 1980)."], "notes_on_the_results": {"notes": ["Relaxed AsSeI: space group P2_1/m, 6 atoms in the primitive cell, 34.87 Å³ per atom, 4.46 g/cm³", "The crystal began in space group P2_1/c with 12 atoms in the primitive cell, and ended within 0.03 Å of this higher symmetry.", "Neighbours: As has 3 Se (1 at 2.51 and 2 at 2.66 Å) and 3 I (2 at 3.01 and 1 at 3.27 Å) [AsSe₃I₃ octahedron, uneven bonds, angles 82 to 97°]. Se has 3 As (1 at 2.51 and 2 at 2.66 Å). I has 3 As (2 at 3.01 and 1 at 3.27 Å).", "The strongest bonds, judged by their lengths, form layers, and the shortest contact between those is Se–I at 4.61 Å.", "DFT ends in this structure from a learned potential's guess, which lay near the starting structure.", "Formation energy: −0.192 eV per atom, from grey As (space group R-3m), trigonal Se (space group P3_121) and solid I₂ (space group Cmce).", "Magnetism: no moments survive from a start with parallel spins.", "Band gap (PBE): 1.19 eV, indirect, from a point near k = (0.27, 0.11, 0.44) to the zone-boundary point k = (0, 0, 0.5). The least direct gap is 1.44 eV, at a point near k = (0.33, 0, −0.17). Spin–orbit coupling, which is left out, may narrow this gap. In our tests on 207 iodides, pooled over methods from PBE and r²SCAN to hybrids and G₀W₀, it took 0.2 eV off the gap in the median, and up to 0.5. Here k is in the reciprocal axes of the conventional cell."]}, "run_times": {"this_calculation": ["VASP, PBE single point, 2 runs (spin-polarised, light settings): 16 s (6 atoms, 24 k-points) and 27 s (12 atoms, 12 k-points) on 16 vCPUs (Intel Xeon).", "The learned potential PET-OMat, finite-difference Hessian to precondition DFT's relaxation, 5 runs: from 12 s (12 atoms) to 13 s (6 atoms) on 4 vCPUs (AMD EPYC), summing to 62 s.", "VASP, PBE relaxation, 5 runs: from 60 s (12 atoms, 12 k-points, 3 steps) to 3.3 min (12 atoms, 12 k-points, 13 steps) on 16 vCPUs, summing to 10 min.", "VASP, PBE single point with band energies (6 atoms, 48 k-points, bands at 185 k-points): 56 s on 16 vCPUs (Intel Xeon).", "Together these used 3.2 vCPU-hours."]}}